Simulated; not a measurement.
{"material": "amorphous B₆₉C₃₁ at 2.101 g/cm³", "family": "covalent amorphous films", "design": {"base": "B", "second": "C", "second_percent": 31, "third": null, "third_percent": 0, "fourth": null, "fourth_percent": 0, "packing": 77}, "nominal_atomic_percent": {"B": 69.0, "C": 31.0}, "method": "One cell of this glass, which learned potentials quenched from the melt and DFT then relaxed. One cell's values scatter about the glass's. Springs hindered gas molecules from forming while it was hot, and where there is Si they also hinder any O from bonding to C or H. The density is an input. So fast a quench leaves far more dangling bonds than a real film has, and the composition may really crystallise or unmix. VASP then calculated the cells in r²SCAN+rVV10 at one k-point, without spin. A cell counts as relaxed if no force is over 0.15 eV/Å. A learned potential proposes how the ions follow a strain or a field, and directions in which it slides are pinned. That can leave one cell's modulus a fifth too high. The moduli are Voigt's averages, an upper bound. Neighbours are counted within 0.4 Å of the sum of their covalent radii but not across four-membered rings, and their means are over the atoms other than hydrogen. The mean bond length averages each kind of bond's median, and leaves out bonds to hydrogen. The formation energy is from the elements' crystals and molecules, whose runs had their own cutoff and k-meshes, with no correction. The electrons' responses are plain r²SCAN's. The spectrum is of independent electrons on a finer mesh, with the empty bands raised by HSE06's shift. The index is at 633 nm, from ε∞ in a finite field, with that spectrum's dispersion. A defect's absorption can pull a cell's index below √ε∞.", "check_against_measurements": {"summary": "Against measurements on deposited films, at their measured densities, this method's mean error, and its root-mean-square error in a change, were: Young's modulus 15% high and 31% (9 cases, and 4 with no value); index 31% high and 76% (10 cases, and 7 with no value); dielectric constant κ 4% low and 23% (13 cases, and 1 with no value). Over amorphous materials of all sorts, they were 1% high and 2% for 50 bond lengths, and 1% high and 13% for 53 coordination numbers. The index did no better than predicting no change. No formation energy or thermal conductivity was compared.", "properties": {"Young's modulus": {"bar": "missed, with an error in a change of 31%, against a bar of 22% and 143% for predicting no change", "least_change_taken_as_resolved": "37%"}, "dielectric constant κ": {"bar": "missed, with an error in a change of 23%, against a bar of 15% and 40% for predicting no change", "least_change_taken_as_resolved": "27%"}, "mean bond length": {"bar": "missed, with an error in a change of 2.7% among films, against a bar of 2% and 22% for predicting no change", "least_change_taken_as_resolved": "4%"}, "mean coordination number": {"bar": "missed, with an error in a change of 13% (15% among films), against a bar of 10% and 69% for predicting no change", "least_change_taken_as_resolved": "17%"}}, "failed": {"refractive index": "an error in a change of 76%, against a bar of 3.5% and 18% for predicting no change"}}, "atoms_in_the_cell": {"B": 68, "C": 31}, "density_g_per_cm3": 2.101, "youngs_modulus_gpa": 259.637, "mean_coordination": 4.525, "mean_bond_length_angstrom": 1.708, "formation_energy_ev_per_atom": 0.327, "pressure_gpa": -4.381, "bulk_modulus_gpa": 159.518, "shear_modulus_gpa": 105.653, "failures": [], "structure_from_the_learned_potential": {"cubic_cell_side_angstrom": 9.566, "positions_angstrom": {"B": [[2.224, 5.655, 0.216], [6.565, 2.659, 1.534], [7.283, 2.205, 8.443], [3.669, 5.675, 8.895], [2.398, 3.194, 8.426], [3.948, 0.721, 7.019], [2.211, 4.943, 8.209], [6.288, 4.549, 0.413], [8.73, 4.515, 0.914], [6.487, 8.105, 3.83], [1.01, 6.71, 0.449], [2.178, 1.211, 6.712], [4.899, 7.933, 9.114], [0.763, 9.185, 0.165], [0.386, 6.905, 6.054], [7.821, 4.581, 3.007], [1.964, 4.529, 4.431], [3.55, 1.749, 5.628], [7.109, 7.263, 5.285], [4.101, 1.502, 2.773], [3.841, 1.32, 0.096], [0.289, 7.49, 7.689], [4.617, 0.051, 5.066], [7.439, 3.855, 4.829], [9.421, 5.966, 4.611], [7.506, 6.688, 6.85], [1.712, 1.072, 1.078], [4.906, 5.38, 5.003], [9.518, 2.911, 7.347], [7.957, 6.5, 9.165], [6.607, 5.277, 7.409], [5.755, 3.772, 5.178], [0.871, 8.046, 2.03], [3.783, 4.762, 2.627], [0.211, 4.198, 2.74], [1.063, 1.766, 3.77], [3.436, 4.821, 1.038], [3.928, 4.296, 7.828], [5.047, 3.525, 3.58], [6.906, 3.762, 6.543], [7.231, 8.956, 5.382], [1.812, 4.062, 0.39], [8.773, 3.193, 3.926], [0.463, 4.211, 5.454], [3.585, 4.55, 4.173], [5.924, 6.531, 4.412], [1.063, 5.427, 7.028], [5.178, 4.588, 6.615], [5.675, 6.539, 6.288], [8.51, 1.292, 0.299], [8.109, 1.445, 5.951], [0.252, 2.139, 1.144], [2.058, 0.871, 4.818], [4.101, 3.242, 5.157], [2.567, 8.08, 8.175], [6.546, 1.426, 3.851], [4.127, 2.823, 8.604], [8.596, 8.943, 7.754], [3.269, 3.078, 0.539], [0.696, 1.357, 9.116], [6.556, 8.32, 1.318], [6.214, 4.841, 3.894], [8.168, 6.655, 2.148], [8.149, 4.947, 6.331], [4.669, 4.177, 9.543], [0.276, 6.586, 2.022], [0.298, 8.749, 6.195], [5.823, 0.717, 9.271]], "C": [[0.629, 1.2, 2.345], [5.574, 2.178, 2.753], [2.754, 9.063, 6.925], [1.654, 9.431, 5.963], [8.436, 9.505, 6.201], [7.15, 7.713, 2.464], [9.469, 4.344, 6.925], [3.221, 1.612, 1.392], [6.932, 1.755, 0.229], [9.073, 0.226, 9.01], [0.966, 9.434, 1.837], [8.402, 6.393, 5.621], [1.219, 5.629, 5.266], [7.846, 2.128, 4.508], [7.777, 2.462, 7.116], [8.227, 7.443, 7.994], [4.64, 7.55, 6.923], [4.137, 8.727, 6.301], [9.146, 5.693, 3.14], [7.337, 4.037, 1.527], [5.79, 8.829, 0.215], [4.616, 1.284, 8.381], [8.932, 6.131, 0.751], [3.563, 0.893, 4.197], [0.848, 3.364, 4.058], [3.946, 7.211, 8.254], [6.14, 0.024, 4.498], [1.271, 7.894, 8.955], [0.446, 3.701, 1.215], [6.87, 5.425, 8.911], [1.302, 2.131, 7.818]]}}, "structure_relaxed_by_dft": {"cubic_cell_side_angstrom": 9.566, "positions_angstrom": {"B": [[2.323, 5.672, 0.381], [6.53, 2.673, 1.524], [7.304, 2.228, 8.437], [3.697, 5.698, 8.928], [2.357, 3.23, 8.476], [3.919, 0.711, 7.058], [2.206, 4.998, 8.301], [6.264, 4.572, 0.402], [8.714, 4.521, 0.925], [6.468, 8.119, 3.811], [0.997, 6.636, 0.379], [2.122, 1.234, 6.709], [4.952, 7.976, 9.136], [0.719, 9.142, 0.174], [0.437, 6.902, 6.079], [7.817, 4.547, 2.997], [1.93, 4.544, 4.359], [3.559, 1.734, 5.668], [7.107, 7.213, 5.214], [4.07, 1.446, 2.772], [3.844, 1.4, 0.097], [0.306, 7.328, 7.76], [4.617, 0.012, 5.014], [7.388, 3.876, 4.763], [9.412, 5.927, 4.589], [7.53, 6.683, 6.827], [1.705, 1.052, 1.1], [4.797, 5.417, 4.857], [9.504, 2.927, 7.346], [7.992, 6.477, 9.135], [6.593, 5.289, 7.381], [5.729, 3.829, 5.127], [0.743, 8.075, 2.132], [4.332, 4.821, 2.778], [0.153, 4.171, 2.745], [1.049, 1.784, 3.803], [3.586, 4.866, 1.176], [3.936, 4.315, 7.844], [4.994, 3.4, 3.581], [6.919, 3.776, 6.454], [7.256, 8.922, 5.348], [1.824, 4.068, 0.487], [8.72, 3.15, 3.884], [0.482, 4.239, 5.472], [3.508, 4.381, 4.131], [5.824, 6.594, 4.37], [1.048, 5.489, 7.093], [5.155, 4.629, 6.597], [5.643, 6.521, 6.228], [8.482, 1.293, 0.277], [8.124, 1.445, 5.941], [0.215, 2.131, 1.157], [2.067, 0.909, 4.84], [4.136, 3.199, 5.212], [2.616, 8.074, 8.194], [6.514, 1.422, 3.839], [4.131, 2.831, 8.618], [8.509, 8.952, 7.76], [3.286, 3.07, 0.576], [0.664, 1.338, 9.125], [6.631, 8.38, 1.307], [6.103, 4.828, 3.749], [8.211, 6.689, 2.163], [8.164, 4.961, 6.281], [4.681, 4.175, 9.56], [0.312, 6.555, 2.009], [0.33, 8.721, 6.058], [5.846, 0.758, 9.244]], "C": [[0.588, 1.21, 2.36], [5.558, 2.112, 2.743], [2.756, 9.061, 6.955], [1.663, 9.397, 5.986], [8.478, 9.499, 6.191], [7.221, 7.777, 2.474], [9.483, 4.363, 6.925], [3.204, 1.584, 1.411], [6.94, 1.809, 0.22], [9.02, 0.203, 9.008], [0.923, 9.44, 1.89], [8.403, 6.411, 5.581], [1.237, 5.653, 5.257], [7.819, 2.104, 4.505], [7.76, 2.475, 7.083], [8.247, 7.441, 7.969], [4.661, 7.562, 6.92], [4.181, 8.719, 6.288], [9.141, 5.673, 3.127], [7.299, 4.052, 1.526], [5.861, 8.872, 0.207], [4.621, 1.289, 8.385], [8.926, 6.127, 0.75], [3.548, 0.849, 4.194], [0.766, 3.377, 4.1], [3.997, 7.235, 8.307], [6.155, 0.033, 4.499], [1.272, 7.856, 8.924], [0.421, 3.687, 1.221], [6.879, 5.447, 8.89], [1.273, 2.139, 7.849]]}}, "run_times": ["melt and quenches on learned NEPs in LAMMPS, and an anneal on PET-MAD-S 1.6, 6 runs (99 to 101 atoms): 3,018 to 6,655 s each on 4 vCPUs (AMD EPYC, Intel Xeon).", "r²SCAN+rVV10 relaxation in VASP, 6 runs (99 to 101 atoms): 342 to 1,687 s each on 16 vCPUs (AMD EPYC, Intel Xeon).", "r²SCAN response to a field in VASP, 3 runs (99 to 101 atoms): 499 to 1,599 s each on 16 vCPUs (AMD EPYC, Intel Xeon).", "r²SCAN+rVV10 force constants in VASP, 3 runs (99 to 101 atoms): 418 to 676 s each on 16 vCPUs (AMD EPYC, Intel Xeon).", "r²SCAN+rVV10 elastic constants in VASP, 5 runs (99 to 101 atoms): 614 to 790 s each on 16 vCPUs (AMD EPYC, Intel Xeon).", "HSE06 levels in VASP, 4 runs (99 to 101 atoms): 33 to 53 s each on 16 vCPUs (AMD EPYC, Intel Xeon).", "r²SCAN optical spectrum in VASP, 4 runs (99 to 101 atoms): 127 to 241 s each on 16 vCPUs (AMD EPYC, Intel Xeon).", "r²SCAN response to a field in VASP, with no result: 46 s on 16 vCPUs (AMD EPYC).", "r²SCAN+rVV10 elastic constants in VASP, with no result: 403 s on 16 vCPUs (AMD EPYC)."]}